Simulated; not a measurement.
{"fragment": "EtCp", "formula": "C7H9", "abbreviations": {"EtCp": "ethylcyclopentadienyl, C7H9"}, "face": "NiSi₂(111)", "about": "Part of a network of reactions for the thermal atomic layer deposition of NiSi2 on itself. The slab was cut from the crystal at rev-vdW-DF2's lattice (a = 5.437 Å), and is 10.9 Å thick, with its lowest 50% of atoms held and Si outermost. In rev-vdW-DF2 it had the lowest surface energy of 18 endings of 9 low-index faces that aren't polar, each in its smallest cell, at chemical potentials midway between those of the film's equilibria with its two neighbouring solids. In rev-vdW-DF2's tests of this slab with Cl, CO and an adatom, a finer k-mesh than the energies' moved an energy of adsorption by up to 0.02 eV (2.5%), a wider cell (where the site was the same) by 0.009 eV (1.1%), and more held layers by 0.01 eV (1.2%), where the percentages are of those energies' mean size.", "method": "Plane-wave PAW DFT. rev-vdW-DF2 made the structures and vibrations, from starts that learned potentials proposed, and r²SCAN+rVV10, optB88-vdW and RPBE are single points on those structures. optB88-vdW is close kin to rev-vdW-DF2, so their agreement shows little, and RPBE has no dispersion, so it binds large fragments too weakly. A star marks what is adsorbed. Each fragment is alone in its cell on a clean face, where a film that grows is crowded and rough. Energies are electronic, with no zero-point energy unless they say so. The slab is Ni36Si72, with its lowest 54 atoms held, in a cell of 1.15 nm² by 27.5 Å, with a dipole correction. Its k-mesh is 2×2 shifted for structures and 3×3 shifted for energies, which are extrapolated from a Gaussian smearing of 0.2 eV. Each energy had a search for lower electronic states. rev-vdW-DF2's also tested for a magnet, and the other methods have spin only where it found one. Free molecules and solids were relaxed in rev-vdW-DF2 too, in cells and meshes of their own, and each method has one cutoff for them and the slab. Atoms count as bonded within 1.22 times the sum of their covalent radii plus 0.1 Å, and hollows of different stacking aren't told apart. Wavenumbers are with the slab held still, so by the reduced mass the stretch of a bond to one of its atoms is too low, by up to about half where that atom is much the lighter.", "search": "The learned potential PET-MAD relaxed 112 starts, which were made by docking it at random sites. It then tried 96 changes to the lowest. Another learned potential relaxed 144 more starts. DFT relaxed 5 of the proposed structures.", "known_errors": ["Against 9 binding energies of H, O and small molecules on Ru, Rh and Ir, derived from measurements, the mean absolute error was 0.33 eV (29% of the mean size) in rev-vdW-DF2, 0.49 (43%) in r²SCAN+rVV10, 0.33 (29%) in optB88-vdW and 0.29 (25%) in RPBE. In rev-vdW-DF2, all of them were too strong. RPBE's error is mostly that of NH₃ and two alkanes, which it binds too weakly or not at all. In rev-vdW-DF2, 7 differences between them of over 0.2 eV (0.61 on average) were 25% off, and 100% had the right sign. So rev-vdW-DF2 missed our pass mark (0.2 eV and 25%, with differences under 50% off and 85% right in sign). Trends between faces are barely tested. No measured case had a halogen, a precursor or a large ligand, or was on Mo or a compound.", "A random 75 early fragments were searched again, about three times as hard and from another seed. In rev-vdW-DF2 that found a state over 0.1 eV lower (3% of a mean formation energy) in 6 of them, by at most 0.8 eV. The larger ones among them had had about 50 to 65 starts on PET-MAD, where later ones have 112."], "formation_energy_eV": {"reaction": "7 CH4(g) → (EtCp)* + 9.5 H2(g)", "rev-vdW-DF2": 6.15, "r²SCAN+rVV10": 6.98, "optB88-vdW": 6.03, "RPBE": 8.03, "range": "2.00 eV, 29% of their mean size (0.95 eV without RPBE)", "signs": "agree"}, "in_rev-vdW-DF2": {"bonded": "C to 1 Si", "bonds_to_the_slab_Å": {"C13–Si(s)": [1.97]}, "own_bonds_Å": {"C1–C5": 1.53, "C5–C8": 1.5, "C8–C9": 1.45, "C9–C11": 1.37, "C11–C13": 1.48, "C8–C15": 1.37, "C13–C15": 1.48}, "bader_charge_e": -0.55, "bader_charges_e": {"C1": 0.03, "C5": 0.05, "C8": -0.02, "C9": -0.05, "C11": -0.06, "C13": -0.55, "C15": -0.07}, "work_function_eV": {"clean": 4.74, "with_it": 4.4}, "largest_move_of_a_slab_atom_Å": 0.08, "poses_and_their_eV_above_it_on_the_structures_mesh": [["C to 1 Si", 0.0], ["C to 1 Si (×3)", 0.03], ["C to 1 Si (×3)", 0.07], ["C to 1 Si (×2); C to 1 Ni", 0.35], ["C to 1 Si (×2); C to 1 Ni", 0.39]], "structure_Å": "C1 0.00 0.00 3.64; H2 -0.59 -0.65 4.30; H3 0.06 -0.49 2.65; H4 1.02 0.06 4.04; C5 -0.62 1.39 3.54; H6 -0.62 1.88 4.53; H7 0.01 2.04 2.90; C8 -2.02 1.42 3.00; C9 -2.85 2.61 2.98; H10 -2.54 3.59 3.36; C11 -4.08 2.31 2.46; H12 -4.93 2.98 2.35; C13 -4.08 0.89 2.04; H14 -4.96 0.29 2.31; C15 -2.75 0.39 2.47; H16 -2.43 -0.65 2.36; Si(s) -4.15 0.87 0.06"}, "run_times": ["a search for a fragment's poses with the learned potential PET-MAD (124 atoms): 821 s on 16 vCPUs (AMD EPYC).", "relaxations with a learned potential, and not DFT (124 atoms): 33 s on one shared H100.", "rev-vdW-DF2 relaxation of a slab, 6 runs (108 to 124 atoms): 33 to 289 s each on 16 vCPUs (AMD EPYC).", "rev-vdW-DF2 single point on a slab, with a search for lower electronic states, 4 runs (108 to 124 atoms): 26 to 320 s each on 16 vCPUs (AMD EPYC).", "r²SCAN+rVV10 single point on a slab, with a search for lower electronic states, 2 runs (108 to 124 atoms): 128 to 159 s each on 16 vCPUs (AMD EPYC).", "optB88-vdW single point on a slab, with a search for lower electronic states, 2 runs (108 to 124 atoms): 47 to 66 s each on 16 vCPUs (AMD EPYC).", "RPBE single point on a slab, with a search for lower electronic states, 2 runs (108 to 124 atoms): 45 to 53 s each on 16 vCPUs (AMD EPYC).", "rev-vdW-DF2 force constants of an adsorbate by finite differences in the DFT code, 3 runs (124 atoms): 419 to 1,014 s each on 16 vCPUs (AMD EPYC)."]}